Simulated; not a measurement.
{"step": "cyclo[CH2CH2CH2CH2CH2CH2CH2CH]* → cyclo[CH2CH2CH2CH2CH2CH2CHCH]* + H*", "face": "Ir(211)", "about": "Part of a network of reactions for the thermal atomic layer deposition of Ir on itself. The slab was cut from the crystal at rev-vdW-DF2's lattice (a = 3.859 Å), and is 8.5 Å thick, with its lowest 50% of atoms held. It has (111) terraces three atoms wide, between (100) steps. In rev-vdW-DF2's tests of this slab with Cl, CO and an adatom, a finer k-mesh than the energies' moved an energy of adsorption by up to 0.008 eV (0.4%), a wider cell (where the site was the same) by 0.009 eV (0.5%), and more held layers by 0.02 eV (1.2%), where the percentages are of those energies' mean size.", "method": "Plane-wave PAW DFT in our DFT code. rev-vdW-DF2 made the structures and vibrations, from starts that learned potentials proposed, and r²SCAN+rVV10, optB88-vdW and RPBE are single points on those structures. optB88-vdW is close kin to rev-vdW-DF2, so their agreement shows little, and RPBE has no dispersion, so it binds large fragments too weakly. A star marks what is adsorbed. Each fragment is alone in its cell on a clean face, where a film that grows is crowded and rough. Energies are electronic, with no zero-point energy unless they say so. The slab is Ir72, with its lowest 36 atoms held, in a cell of 1.09 nm² by 27.5 Å, with a dipole correction. Its k-mesh is 2×2 shifted for structures and 3×3 shifted for energies, which are extrapolated from a Gaussian smearing of 0.2 eV. Each energy had a search for lower electronic states. rev-vdW-DF2's also tested for a magnet, and the other methods have spin only where it found one. Wavenumbers are with the slab held still, so by the reduced mass the stretch of a bond to one of its atoms is too low, by up to about half where that atom is much the lighter. Reactants and products are each at their lowest found, and apart, from runs that aren't among those timed here. Atoms count as bonded within 1.22 times the sum of their covalent radii plus 0.1 Å, and hollows of different stacking aren't told apart.", "search": "The learned potential PET-MAD began 18 scans and 40 guesses with the bonds half made, and refined the lowest, which it also tried at 24 other places. Another learned potential climbed from 32 copies of the lowest tops. DFT tried 4 of the lowest paths, and a lower one may exist. Moves between sites and conformers are taken to be faster than the step. One calculator jumped between all these structures, which is the likely cause of any warning on its trajectory's energy.", "known_errors": ["Against 15 barriers of small molecules on Ru, Rh, Ir and NiAl, derived from measurements (three are those of functionals that match molecular beams, one of them RPBE), the mean absolute error was 0.41 eV (46% of the mean size) in rev-vdW-DF2, 0.50 (55%) in r²SCAN+rVV10, 0.35 (39%) in optB88-vdW and 0.16 (18%) in RPBE. On average rev-vdW-DF2 put the 7 from the gas 0.56 eV (77%) too low, the 5 splittings on the surface 0.29 eV (31%) too low and the 3 recombinations 0.28 eV (22%) too high. In rev-vdW-DF2, 29 differences between them of over 0.2 eV (0.87 on average) were 58% off, and 86% had the right sign. So rev-vdW-DF2 missed our pass mark (0.2 eV and 25%, with differences under 50% off and 85% right in sign). RPBE met it. Trends between faces are barely tested. No measured case had a halogen, a precursor or a large ligand, or was on Mo or a silicide.", "A random 162 steps were searched again on PET-MAD alone, about three times as hard and from another seed. In rev-vdW-DF2 its top was over 0.1 eV lower (about 14% of a typical barrier) in 24, and that much higher in 11. Only 10 of the lower ones were converged saddles that lead to the products, and those were at most 0.5 eV lower.", "As a test of the program alone, VASP made r²SCAN+rVV10 single points on the same structures for 1099 steps of smaller fragments without spin. Its barriers differed from our DFT code's by a mean 0.004 eV (0.6% of their mean size), and by at most 0.03."], "outcome": "The top is a saddle that was converged on DFT's forces, with a negative curvature along its mode. DFT relaxations from its two sides gave the structures before and after it. Those could stop at 0.05 eV/Å, so either may be a shelf and no true minimum.", "top_above_the_reactants_eV": {"rev-vdW-DF2": 0.31, "r²SCAN+rVV10": 0.34, "optB88-vdW": 0.38, "RPBE": 0.12, "range": "0.26 eV, 90% of their mean size (0.07 eV without RPBE)"}, "reaction_energy_eV": {"rev-vdW-DF2": -0.87, "r²SCAN+rVV10": -0.97, "optB88-vdW": -0.78, "RPBE": -1.03, "range": "0.25 eV, 27% of their mean size (0.19 eV without RPBE)", "signs": "agree"}, "rates": {"about": "By transition-state theory, at kT/h over the highest in free energy of the top and the two sides, with no tunnelling, diffusion or count of equivalent paths. Where two fragments meet, a constant is per site, and is to be multiplied by both coverages. The adsorbate's atoms vibrate harmonically on a rigid slab, with imaginary modes and those under 50 cm⁻¹ raised to that, which understates the entropy of what is loosely bound.", "°C": [200, 300, 400], "forward": {"rev-vdW-DF2_zero_point_change_to_the_top_eV": -0.08, "rev-vdW-DF2_prefactor_over_the_top_at_300_°C_per_s": "1.2e+13", "log10_rate_constant_per_s": {"rev-vdW-DF2": [10.6, 11.1, 11.4], "r²SCAN+rVV10": [10.2, 10.8, 11.2], "optB88-vdW": [9.8, 10.4, 10.9], "RPBE": [12.5, 12.7, 12.8], "range": [2.7, 2.3, 1.9], "range_without_RPBE": [0.8, 0.7, 0.5]}}, "backward": {"rev-vdW-DF2_zero_point_change_to_the_top_eV": 0.0, "rev-vdW-DF2_prefactor_over_the_top_at_300_°C_per_s": "1.2e+13", "log10_rate_constant_per_s": {"rev-vdW-DF2": [0.5, 2.7, 4.3], "r²SCAN+rVV10": [-0.8, 1.6, 3.4], "optB88-vdW": [0.7, 2.9, 4.4], "RPBE": [0.8, 3.0, 4.5], "range": [1.6, 1.4, 1.1], "range_without_RPBE": [1.5, 1.3, 1.0]}}}, "in_rev-vdW-DF2": {"apart": {"cyclo[CH2CH2CH2CH2CH2CH2CH2CH]*": "C to 1 Ir; H to 1 Ir", "cyclo[CH2CH2CH2CH2CH2CH2CHCH]*": "C to 2 Ir; H to 1 Ir; C to 1 Ir", "H*": "H to 2 Ir"}, "along_the_path": {"before": {"eV_against_the_top_on_the_structures_mesh": -0.01, "parting_C3–H4_Å": 1.25, "bonded": "C to 1 Ir (×2); H to 1 Ir"}, "top": {"eV_against_the_top_on_the_structures_mesh": 0.0, "parting_C3–H4_Å": 1.38, "bonded": "C to 1 Ir (×2); H to 1 Ir"}, "after": {"eV_against_the_top_on_the_structures_mesh": -0.44, "parting_C3–H4_Å": 2.43, "bonded": "C to 1 Ir (×2); H to 2 Ir"}}, "at_the_top": {"bonds_to_the_slab_Å": {"C1–Ir(s)": [2.11], "C3–Ir(s)": [2.27], "H4–Ir(s)": [1.77]}, "own_bonds_Å": {"C1–C3": 1.47, "C3–H4": 1.38, "C3–C6": 1.52, "C6–C9": 1.54, "C9–C12": 1.54, "C12–C15": 1.55, "C15–C18": 1.54, "C1–C21": 1.51, "C18–C21": 1.54, "C21–H22": 1.14}, "bader_charge_e": 0.09, "bader_charges_e": {"C1": -0.09, "C3": -0.09, "C6": 0.05, "C9": 0.05, "C12": 0.04, "C15": 0.04, "C18": 0.04, "C21": 0.04}, "work_function_eV": {"clean": 5.53, "with_it": 4.36}, "d_band_centre_of_the_bonded_atoms_when_clean_eV": -1.9, "largest_move_of_a_slab_atom_Å": 0.12, "wavenumbers_cm-1": "437i 23 48 52 91 145 170 181 226 303 317 351 382 447 463 527 602 682 700 761 776 841 855 887 926 946 965 972 1007 1064 1074 1091 1102 1148 1164 1186 1201 1213 1227 1260 1277 1292 1315 1321 1327 1333 1339 1353 1369 1410 1429 1432 1438 1443 1594 2449 2831 2913 2918 2925 2929 2946 2957 2959 2964 2971 2977 2979 3018", "structure_Å": "C1 0.00 0.00 2.20; H2 0.28 -0.97 2.63; C3 1.11 0.94 2.01; H4 1.47 1.18 0.69; H5 0.82 1.99 2.13; C6 2.46 0.60 2.63; H7 3.14 1.46 2.52; H8 2.93 -0.24 2.08; C9 2.31 0.20 4.11; H10 1.93 -0.83 4.18; H11 3.33 0.17 4.53; C12 1.43 1.11 4.99; H13 1.56 2.17 4.69; H14 1.84 1.05 6.01; C15 -0.08 0.79 5.10; H16 -0.41 1.17 6.08; H17 -0.22 -0.30 5.15; C18 -1.03 1.40 4.05; H19 -0.65 2.40 3.77; H20 -2.02 1.58 4.52; C21 -1.27 0.56 2.78; H22 -1.80 1.26 2.05; H23 -2.00 -0.24 2.95; Ir(s) 0.32 -0.04 0.11"}}, "run_times": ["a search for a fragment's poses with the learned potential PET-MAD (95 atoms): 743 s on 16 vCPUs (AMD EPYC).", "a search for a step's saddles with the learned potential PET-MAD (95 atoms): 1,103 s on 16 vCPUs (AMD EPYC).", "rev-vdW-DF2 search for a saddle and its ends in our DFT code, with the learned potential PET-MAD choosing the steps, 2 runs (95 atoms): 809 to 1,254 s each on 16 vCPUs (AMD EPYC, Intel Xeon).", "rev-vdW-DF2 relaxation of a slab in our DFT code (72 atoms): 37 s on 16 vCPUs (AMD EPYC).", "rev-vdW-DF2 single point on a slab in our DFT code, with a search for lower electronic states, 3 runs (72 to 95 atoms): 43 to 546 s each on 16 vCPUs (AMD EPYC).", "r²SCAN+rVV10 single point on a slab in our DFT code, with a search for lower electronic states, 2 runs (72 to 95 atoms): 187 to 302 s each on 16 vCPUs (AMD EPYC).", "optB88-vdW single point on a slab in our DFT code, with a search for lower electronic states, 2 runs (72 to 95 atoms): 76 to 89 s each on 16 vCPUs (AMD EPYC, Intel Xeon).", "RPBE single point on a slab in our DFT code, with a search for lower electronic states, 2 runs (72 to 95 atoms): 53 to 107 s each on 16 vCPUs (AMD EPYC, Intel Xeon).", "searches for saddles and their ends with a learned potential, and not DFT (95 atoms): 37 s on one shared H100.", "rev-vdW-DF2 force constants of an adsorbate by finite differences in our DFT code, 4 runs (95 atoms): 685 to 1,082 s each on 16 vCPUs (AMD EPYC, Intel Xeon)."]}